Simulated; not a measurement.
{"material": "amorphous Zn₀.₉Hf₀.₁O₀.₆₇N₀.₂₉ on Si", "family": "amorphous insulators on silicon, germanium and other cubic channels", "design": {"channel": "Si", "host": "Zn", "guest": "Hf", "share": 0.1, "nitrogen": 0.3}, "what": "one periodic stack of amorphous Zn₀.₉Hf₀.₁O₀.₆₇N₀.₂₉ and Si(001), with two interfaces", "formula": "Hf8Zn73N28O63Si88", "method": "A stack is periodic, with two abrupt interfaces on Si(001), and has no native oxide, interlayer, hydrogen or fixed charge. The insulator has just enough extra anions to take the electrons of the faces' cut bonds. The insulator was melted and quenched between the faces by the learned potential PET-MAD, with every mass set to 25 u, under restraints that keep the channel whole, its back bonds free of anions, the anions apart and the film unpolarised. Then r²SCAN relaxed it for up to about eight steps at one k-point, with the channel's inner planes held, and lined up the two sides by the potentials at their atoms. The insulator's edges are medians over 6 cells of the glass alone, which PET-MAD quenched and r²SCAN relaxed. They are from PBE0 with 1/ε∞ of exact exchange, in one snapshot of PET-MAD's zero-point and 300 K vibrations. The channel's edges are HSE06's at r²SCAN's lattice, with the valence edge raised as spin–orbit coupling raises r²SCAN's. The code is our DFT code, but for the channel's lattice and spin–orbit shift and the glass's ε∞, which are VASP's.", "check_against_measurements": {"summary": "This method failed its check, against internal photoemission from one group on 12 channels and photoemission from seven groups on silicon. Between channels, a change in the insulator's conduction edge over the channel's valence edge was 0.68 eV off (root mean square), where 0.5 was allowed and predicting no change gives 0.70. A change of insulator was 0.69 eV off for electrons, against 0.64, and 0.87 for holes, against 0.92. Without silica, both were about twice as far off as predicting no change. Against internal photoemission, the conduction edges of insulators other than silica lay 0.5 eV too low on silicon, on average, and 0.5 eV too high on germanium. Barriers for holes were 0.7 eV too high on average, and Al₂O₃'s and HfO₂'s on silicon 0.9 to 2.3 eV too high. Nine of the alloy channels weren't compared, SiGe among them. The channel's gap, which the barrier for electrons subtracts, is unchecked, as are the density, the permittivity and the bonds.", "properties": {}}, "caveats": ["The potential feels no long-range field, and it sets where the ions near the interface end up, and so the interface's dipole. Melting eight pairs again in r²SCAN moved their mean barriers by up to 0.7 eV, and the standard errors leave that out.", "A stack has a gap if r²SCAN gives it over 0.3 eV at its one k-point. The others are averaged in, and the mean is unsound if they are the majority.", "By our own rule, a cell is partly crystallised if its cations' strongest Bragg peak is over half a perfect crystal's. Glassy ones have 0.15 to 0.4 of it, and some lie between.", "The hybrid's gaps of these glasses can miss those of real films by about 2 eV either way. Silica's is 9.9 eV against a measured 8.9 (Afanas'ev and Stesmans, 2000)."], "this_stack": {"electron_barrier_ev": null, "hole_barrier_ev": null, "r2scan_gap_at_one_k_point_ev": 0.139}, "mean_of_all_stacks": {"electron_barrier_ev": null, "hole_barrier_ev": null, "percent_with_a_gap": 0.0}, "partly_crystallised": false, "strongest_bragg_peak_of_the_cations": 0.163, "mean_atom_of_the_channel_faces": {"bonds_to_insulator_anions": 2.0, "bonds_to_insulator_cations": 0.188, "bonds_along_the_face": 0.0, "share_with_under_four_bonds": 0.0}, "largest_force_left_ev_angstrom": 0.29, "quench_ps": 15.0, "structure_from_learned_potential": {"lattice_angstrom": [[10.88, 0.0, 0.0], [0.0, 10.88, 0.0], [0.0, 0.0, 34.685]], "sites_fractional": [["Si", 0.9622, 0.9802, 0.3944], ["Si", 0.2729, 0.2538, 0.3962], ["Si", 0.0157, 0.5379, 0.3984], ["Si", 0.2299, 0.7436, 0.3953], ["Si", 0.5213, 0.0305, 0.3948], ["Si", 0.7294, 0.2326, 0.39], ["Si", 0.4804, 0.4618, 0.3919], ["Si", 0.7507, 0.7727, 0.3916], ["Si", 0.1216, 0.3751, 0.3607], ["Si", 0.3754, 0.1238, 0.3529], ["Si", 0.1191, 0.88, 0.3555], ["Si", 0.3731, 0.623, 0.3578], ["Si", 0.6214, 0.3696, 0.35], ["Si", 0.8706, 0.1236, 0.3521], ["Si", 0.6154, 0.8821, 0.3529], ["Si", 0.8691, 0.627, 0.3552], ["Si", 0.002, 0.2525, 0.3164], ["Si", 0.2473, 0.999, 0.3149], ["Si", 0.9979, 0.7507, 0.315], ["Si", 0.2467, 0.4986, 0.3169], ["Si", 0.4974, 0.2458, 0.3122], ["Si", 0.7477, 0.9984, 0.3131], ["Si", 0.4954, 0.7468, 0.3155], ["Si", 0.7495, 0.5001, 0.3144], ["Si", 0.125, 0.125, 0.2745], ["Si", 0.375, 0.375, 0.2745], ["Si", 0.125, 0.625, 0.2745], ["Si", 0.375, 0.875, 0.2745], ["Si", 0.625, 0.125, 0.2745], ["Si", 0.875, 0.375, 0.2745], ["Si", 0.625, 0.625, 0.2745], ["Si", 0.875, 0.875, 0.2745], ["Si", 0.0, 0.0, 0.2353], ["Si", 0.25, 0.25, 0.2353], ["Si", 0.0, 0.5, 0.2353], ["Si", 0.25, 0.75, 0.2353], ["Si", 0.5, 0.0, 0.2353], ["Si", 0.75, 0.25, 0.2353], ["Si", 0.5, 0.5, 0.2353], ["Si", 0.75, 0.75, 0.2353], ["Si", 0.125, 0.375, 0.196], ["Si", 0.375, 0.125, 0.196], ["Si", 0.125, 0.875, 0.196], ["Si", 0.375, 0.625, 0.196], ["Si", 0.625, 0.375, 0.196], ["Si", 0.875, 0.125, 0.196], ["Si", 0.625, 0.875, 0.196], ["Si", 0.875, 0.625, 0.196], ["Si", 0.0, 0.25, 0.1568], ["Si", 0.25, 0.0, 0.1568], ["Si", 0.0, 0.75, 0.1568], ["Si", 0.25, 0.5, 0.1568], ["Si", 0.5, 0.25, 0.1568], ["Si", 0.75, 0.0, 0.1568], ["Si", 0.5, 0.75, 0.1568], ["Si", 0.75, 0.5, 0.1568], ["Si", 0.125, 0.125, 0.1176], ["Si", 0.375, 0.375, 0.1176], ["Si", 0.125, 0.625, 0.1176], ["Si", 0.375, 0.875, 0.1176], ["Si", 0.625, 0.125, 0.1176], ["Si", 0.875, 0.375, 0.1176], ["Si", 0.625, 0.625, 0.1176], ["Si", 0.875, 0.875, 0.1176], ["Si", 0.0084, 0.9929, 0.0784], ["Si", 0.2519, 0.2477, 0.0757], ["Si", 0.0025, 0.5007, 0.0763], ["Si", 0.2467, 0.7495, 0.0785], ["Si", 0.505, 0.0013, 0.0757], ["Si", 0.7511, 0.247, 0.0781], ["Si", 0.5069, 0.4954, 0.0795], ["Si", 0.7534, 0.7463, 0.077], ["Si", 0.1282, 0.3761, 0.036], ["Si", 0.3808, 0.1259, 0.0339], ["Si", 0.1288, 0.8712, 0.0353], ["Si", 0.3769, 0.6203, 0.0441], ["Si", 0.6335, 0.3773, 0.0383], ["Si", 0.8844, 0.1206, 0.0419], ["Si", 0.6416, 0.88, 0.0367], ["Si", 0.8743, 0.6208, 0.035], ["Si", 0.9888, 0.2507, 0.9999], ["Si", 0.2851, 0.9678, 0.9947], ["Si", 0.9751, 0.7695, 0.9956], ["Si", 0.2834, 0.4848, 0.0001], ["Si", 0.4917, 0.2804, 0.9972], ["Si", 0.7883, 0.9985, 0.9951], ["Si", 0.4904, 0.7575, 0.008], ["Si", 0.7861, 0.4581, 0.9946], ["Zn", 0.0311, 0.3338, 0.5444], ["Zn", 0.5606, 0.029, 0.7548], ["O", 0.5411, 0.4033, 0.8102], ["Zn", 0.8043, 0.7389, 0.8174], ["Zn", 0.1799, 0.6146, 0.6465], ["Zn", 0.2442, 0.3499, 0.5924], ["Zn", 0.1381, 0.5906, 0.56], ["Zn", 0.8281, 0.8226, 0.9223], ["O", 0.0299, 0.4635, 0.8149], ["Hf", 0.5286, 0.569, 0.4765], ["Zn", 0.6478, 0.3123, 0.7734], ["Zn", 0.2919, 0.9874, 0.4506], ["Zn", 0.7869, 0.0767, 0.7045], ["O", 0.926, 0.7701, 0.492], ["O", 0.2478, 0.552, 0.959], ["O", 0.632, 0.7657, 0.8225], ["Zn", 0.8997, 0.3476, 0.7075], ["O", 0.4857, 0.6587, 0.5963], ["Zn", 0.6684, 0.783, 0.7127], ["Zn", 0.0009, 0.4439, 0.6242], ["O", 0.792, 0.269, 0.8052], ["O", 0.0521, 0.1736, 0.9637], ["Zn", 0.7187, 0.0341, 0.6265], ["Zn", 0.0967, 0.5717, 0.9344], ["Zn", 0.0616, 0.0775, 0.6997], ["O", 0.9257, 0.9981, 0.529], ["Zn", 0.3099, 0.2499, 0.8563], ["N", 0.9667, 0.0801, 0.8145], ["Zn", 0.6819, 0.1597, 0.4625], ["Zn", 0.5815, 0.8633, 0.4642], ["N", 0.7368, 0.4817, 0.9479], ["O", 0.9787, 0.0248, 0.4393], ["Zn", 0.3533, 0.6637, 0.724], ["Zn", 0.4844, 0.1679, 0.917], ["O", 0.6529, 0.1542, 0.5908], ["Zn", 0.0506, 0.2663, 0.9142], ["Zn", 0.9759, 0.8299, 0.6268], ["Zn", 0.8547, 0.5336, 0.9069], ["Zn", 0.0428, 0.6125, 0.7832], ["Zn", 0.6062, 0.281, 0.695], ["O", 0.7611, 0.4069, 0.8765], ["O", 0.2623, 0.8135, 0.4359], ["Zn", 0.8688, 0.6397, 0.5379], ["N", 0.4286, 0.1134, 0.5382], ["N", 0.6576, 0.9586, 0.7076], ["N", 0.9267, 0.173, 0.7178], ["Zn", 0.682, 0.5253, 0.6783], ["O", 0.2283, 0.9902, 0.9505], ["Zn", 0.0627, 0.6046, 0.4839], ["Zn", 0.8589, 0.1627, 0.5302], ["Zn", 0.4817, 0.1833, 0.5884], ["Zn", 0.4275, 0.452, 0.6876], ["O", 0.4141, 0.3454, 0.5863], ["O", 0.5363, 0.5907, 0.8835], ["Zn", 0.332, 0.4026, 0.9288], ["Zn", 0.4556, 0.8222, 0.9383], ["O", 0.5199, 0.4224, 0.5092], ["O", 0.463, 0.965, 0.4339], ["O", 0.8819, 0.6981, 0.8849], ["Zn", 0.302, 0.0127, 0.7998], ["Zn", 0.518, 0.0733, 0.8438], ["Zn", 0.2534, 0.0803, 0.5446], ["O", 0.1496, 0.217, 0.5684], ["O", 0.7151, 0.2397, 0.5105], ["Zn", 0.5203, 0.483, 0.6042], ["Zn", 0.6964, 0.4097, 0.5264], ["Zn", 0.1319, 0.4557, 0.8593], ["N", 0.3892, 0.093, 0.879], ["Zn", 0.9152, 0.1743, 0.7709], ["O", 0.1182, 0.0752, 0.6482], ["O", 0.3781, 0.3585, 0.4071], ["N", 0.1952, 0.8938, 0.8318], ["Zn", 0.2343, 0.9586, 0.6294], ["Zn", 0.1176, 0.1732, 0.8165], ["Zn", 0.8196, 0.9011, 0.5647], ["Zn", 0.8238, 0.6406, 0.461], ["N", 0.8945, 0.8954, 0.9734], ["Zn", 0.4017, 0.4978, 0.782], ["N", 0.6438, 0.1789, 0.8828], ["Zn", 0.0191, 0.1194, 0.6047], ["N", 0.3806, 0.3765, 0.9802], ["Zn", 0.5208, 0.9553, 0.6756], ["Hf", 0.3537, 0.6179, 0.8698], ["Hf", 0.0734, 0.8655, 0.5312], ["O", 0.6911, 0.987, 0.4857], ["O", 0.6461, 0.896, 0.5671], ["Zn", 0.1744, 0.4837, 0.733], ["O", 0.2307, 0.1633, 0.4326], ["O", 0.1662, 0.9395, 0.5768], ["O", 0.9486, 0.7676, 0.571], ["O", 0.7182, 0.1823, 0.6623], ["Zn", 0.044, 0.9934, 0.955], ["Zn", 0.3653, 0.2619, 0.7595], ["N", 0.6247, 0.1349, 0.4104], ["O", 0.3406, 0.6075, 0.6695], ["Zn", 0.994, 0.0541, 0.8742], ["O", 0.8884, 0.201, 0.8942], ["N", 0.4022, 0.8706, 0.9882], ["Zn", 0.5004, 0.7785, 0.7828], ["O", 0.6399, 0.8506, 0.9179], ["O", 0.5284, 0.68, 0.9693], ["Zn", 0.3013, 0.7181, 0.4842], ["O", 0.6426, 0.0523, 0.8079], ["Zn", 0.5583, 0.7961, 0.8713], ["O", 0.7297, 0.3871, 0.7286], ["O", 0.9904, 0.5036, 0.5347], ["Zn", 0.4153, 0.7408, 0.6384], ["O", 0.3613, 0.5726, 0.4624], ["Zn", 0.5475, 0.7549, 0.5555], ["O", 0.0119, 0.6998, 0.9564], ["O", 0.5016, 0.7491, 0.5008], ["Zn", 0.114, 0.7854, 0.7139], ["Zn", 0.3152, 0.9236, 0.7191], ["N", 0.3392, 0.4219, 0.7354], ["O", 0.8612, 0.8699, 0.4036], ["O", 0.9893, 0.2499, 0.4955], ["N", 0.1918, 0.6753, 0.751], ["O", 0.7513, 0.0894, 0.9586], ["O", 0.0688, 0.9121, 0.9001], ["N", 0.3945, 0.6407, 0.8141], ["O", 0.8996, 0.2464, 0.584], ["Zn", 0.8613, 0.9311, 0.4754], ["O", 0.0199, 0.4417, 0.9058], ["O", 0.7279, 0.5793, 0.5065], ["Zn", 0.8623, 0.4237, 0.8282], ["O", 0.6854, 0.4331, 0.5814], ["Zn", 0.5878, 0.0287, 0.5332], ["N", 0.151, 0.4944, 0.6062], ["O", 0.1343, 0.9531, 0.7337], ["O", 0.1434, 0.161, 0.8776], ["Zn", 0.0881, 0.1314, 0.4687], ["O", 0.1594, 0.6437, 0.8752], ["N", 0.4123, 0.9276, 0.7656], ["O", 0.0052, 0.4897, 0.7216], ["N", 0.1652, 0.7025, 0.5188], ["O", 0.7994, 0.2823, 0.4284], ["O", 0.1259, 0.639, 0.4053], ["Zn", 0.6001, 0.5731, 0.9344], ["N", 0.2828, 0.1902, 0.8018], ["Zn", 0.0474, 0.9281, 0.7914], ["Hf", 0.7591, 0.2826, 0.9287], ["N", 0.871, 0.3309, 0.9796], ["N", 0.7721, 0.6478, 0.7034], ["O", 0.5242, 0.6873, 0.7341], ["N", 0.9593, 0.5251, 0.4452], ["O", 0.8654, 0.4041, 0.651], ["Hf", 0.7819, 0.1161, 0.8418], ["Zn", 0.9387, 0.631, 0.6904], ["O", 0.5337, 0.208, 0.7418], ["Hf", 0.7476, 0.3034, 0.6155], ["O", 0.5756, 0.5041, 0.4254], ["Hf", 0.0393, 0.772, 0.8614], ["O", 0.7637, 0.5587, 0.8043], ["Zn", 0.4543, 0.2761, 0.5219], ["Zn", 0.687, 0.0176, 0.9116], ["Zn", 0.9162, 0.3616, 0.4597], ["O", 0.8233, 0.9645, 0.8747], ["Zn", 0.5976, 0.5764, 0.8279], ["O", 0.6927, 0.7371, 0.4347], ["Hf", 0.2612, 0.9539, 0.8881], ["N", 0.5701, 0.4141, 0.6565], ["N", 0.058, 0.7323, 0.6636], ["Zn", 0.2592, 0.7597, 0.7978], ["N", 0.3044, 0.4204, 0.8759], ["O", 0.5686, 0.2472, 0.9565], ["Zn", 0.7601, 0.556, 0.7505], ["N", 0.3796, 0.8057, 0.889], ["N", 0.9718, 0.7656, 0.805], ["N", 0.3659, 0.8991, 0.6618], ["O", 0.8815, 0.9758, 0.6155], ["Zn", 0.6088, 0.3372, 0.8561], ["O", 0.179, 0.9949, 0.4971]]}, "structure_after_r2scan": {"lattice_angstrom": [[10.88, 0.0, 0.0], [0.0, 10.88, 0.0], [0.0, 0.0, 34.685]], "sites_fractional": [["Si", 0.9624, 0.9825, 0.3947], ["Si", 0.2735, 0.255, 0.3963], ["Si", 0.0119, 0.5375, 0.4013], ["Si", 0.2278, 0.7424, 0.3963], ["Si", 0.5228, 0.0343, 0.3953], ["Si", 0.7344, 0.2345, 0.3876], ["Si", 0.4818, 0.4625, 0.3934], ["Si", 0.7502, 0.7752, 0.3922], ["Si", 0.1198, 0.3767, 0.3613], ["Si", 0.3753, 0.1245, 0.3526], ["Si", 0.1189, 0.8802, 0.3555], ["Si", 0.3728, 0.6232, 0.3582], ["Si", 0.6208, 0.3729, 0.3494], ["Si", 0.8736, 0.1216, 0.3501], ["Si", 0.6141, 0.8828, 0.3529], ["Si", 0.8682, 0.6263, 0.3562], ["Si", 0.0038, 0.2539, 0.316], ["Si", 0.2475, 0.9986, 0.315], ["Si", 0.9968, 0.7501, 0.3158], ["Si", 0.2466, 0.4981, 0.3177], ["Si", 0.4977, 0.2465, 0.3126], ["Si", 0.7468, 0.9972, 0.3132], ["Si", 0.4948, 0.7464, 0.3158], ["Si", 0.7505, 0.5013, 0.3143], ["Si", 0.125, 0.125, 0.2745], ["Si", 0.375, 0.375, 0.2745], ["Si", 0.125, 0.625, 0.2745], ["Si", 0.375, 0.875, 0.2745], ["Si", 0.625, 0.125, 0.2745], ["Si", 0.875, 0.375, 0.2745], ["Si", 0.625, 0.625, 0.2745], ["Si", 0.875, 0.875, 0.2745], ["Si", 0.0, 0.0, 0.2353], ["Si", 0.25, 0.25, 0.2353], ["Si", 0.0, 0.5, 0.2353], ["Si", 0.25, 0.75, 0.2353], ["Si", 0.5, 0.0, 0.2353], ["Si", 0.75, 0.25, 0.2353], ["Si", 0.5, 0.5, 0.2353], ["Si", 0.75, 0.75, 0.2353], ["Si", 0.125, 0.375, 0.196], ["Si", 0.375, 0.125, 0.196], ["Si", 0.125, 0.875, 0.196], ["Si", 0.375, 0.625, 0.196], ["Si", 0.625, 0.375, 0.196], ["Si", 0.875, 0.125, 0.196], ["Si", 0.625, 0.875, 0.196], ["Si", 0.875, 0.625, 0.196], ["Si", 0.0, 0.25, 0.1568], ["Si", 0.25, 0.0, 0.1568], ["Si", 0.0, 0.75, 0.1568], ["Si", 0.25, 0.5, 0.1568], ["Si", 0.5, 0.25, 0.1568], ["Si", 0.75, 0.0, 0.1568], ["Si", 0.5, 0.75, 0.1568], ["Si", 0.75, 0.5, 0.1568], ["Si", 0.125, 0.125, 0.1176], ["Si", 0.375, 0.375, 0.1176], ["Si", 0.125, 0.625, 0.1176], ["Si", 0.375, 0.875, 0.1176], ["Si", 0.625, 0.125, 0.1176], ["Si", 0.875, 0.375, 0.1176], ["Si", 0.625, 0.625, 0.1176], ["Si", 0.875, 0.875, 0.1176], ["Si", 0.0069, 0.9951, 0.0799], ["Si", 0.251, 0.2485, 0.0764], ["Si", 0.0008, 0.5019, 0.0762], ["Si", 0.248, 0.7492, 0.0787], ["Si", 0.5022, 0.0028, 0.0764], ["Si", 0.7485, 0.2498, 0.0786], ["Si", 0.5042, 0.4968, 0.0793], ["Si", 0.7543, 0.7467, 0.0768], ["Si", 0.1283, 0.3775, 0.0366], ["Si", 0.376, 0.1259, 0.0342], ["Si", 0.13, 0.8777, 0.0378], ["Si", 0.3754, 0.6201, 0.0427], ["Si", 0.628, 0.377, 0.0377], ["Si", 0.8828, 0.1227, 0.0437], ["Si", 0.6377, 0.8809, 0.0381], ["Si", 0.8755, 0.6231, 0.0332], ["Si", 0.9879, 0.2525, 0.0022], ["Si", 0.2822, 0.9688, 0.9952], ["Si", 0.9851, 0.7785, 0.9983], ["Si", 0.2781, 0.4858, 0.999], ["Si", 0.4823, 0.2786, 0.9973], ["Si", 0.7839, 0.9975, 0.9992], ["Si", 0.4917, 0.7581, 0.0076], ["Si", 0.7773, 0.4601, 0.9943], ["Zn", 0.0432, 0.3444, 0.5432], ["Zn", 0.5463, 0.0414, 0.7485], ["O", 0.5379, 0.4181, 0.8103], ["Zn", 0.7913, 0.7533, 0.8104], ["Zn", 0.1733, 0.637, 0.6484], ["Zn", 0.2576, 0.37, 0.5952], ["Zn", 0.1352, 0.6003, 0.5634], ["Zn", 0.8014, 0.8115, 0.9349], ["O", 0.0269, 0.4774, 0.8117], ["Hf", 0.525, 0.5736, 0.4779], ["Zn", 0.6329, 0.3317, 0.769], ["Zn", 0.2916, 0.9897, 0.4508], ["Zn", 0.7607, 0.0883, 0.6936], ["O", 0.9263, 0.7785, 0.4921], ["O", 0.2353, 0.5476, 0.9581], ["O", 0.6239, 0.7672, 0.8236], ["Zn", 0.8792, 0.3613, 0.7013], ["O", 0.483, 0.6589, 0.5957], ["Zn", 0.6643, 0.8119, 0.7017], ["Zn", 0.0095, 0.4558, 0.6337], ["O", 0.77, 0.2834, 0.8039], ["O", 0.0484, 0.1805, 0.9644], ["Zn", 0.6734, 0.0318, 0.6131], ["Zn", 0.0942, 0.6024, 0.9302], ["Zn", 0.0357, 0.0818, 0.6986], ["O", 0.9239, 0.0046, 0.5284], ["Zn", 0.2968, 0.2704, 0.8534], ["N", 0.9531, 0.1087, 0.8113], ["Zn", 0.6884, 0.1712, 0.4605], ["Zn", 0.5827, 0.8705, 0.4659], ["N", 0.7209, 0.467, 0.9467], ["O", 0.9798, 0.0288, 0.439], ["Zn", 0.3484, 0.6615, 0.7306], ["Zn", 0.4787, 0.1713, 0.913], ["O", 0.692, 0.1571, 0.5701], ["Zn", 0.0301, 0.2939, 0.92], ["Zn", 0.9524, 0.8487, 0.6313], ["Zn", 0.8386, 0.5291, 0.9055], ["Zn", 0.0435, 0.6421, 0.7907], ["Zn", 0.5997, 0.3011, 0.6892], ["O", 0.7454, 0.4715, 0.8613], ["O", 0.2628, 0.8152, 0.4358], ["Zn", 0.8685, 0.6506, 0.5397], ["N", 0.4345, 0.1154, 0.5396], ["N", 0.6241, 0.9785, 0.7002], ["N", 0.8975, 0.185, 0.7115], ["Zn", 0.6782, 0.5434, 0.6669], ["O", 0.2275, 0.995, 0.9513], ["Zn", 0.0596, 0.6065, 0.4869], ["Zn", 0.8591, 0.1726, 0.5302], ["Zn", 0.4755, 0.1467, 0.5952], ["Zn", 0.4154, 0.4742, 0.6906], ["O", 0.4229, 0.3276, 0.5888], ["O", 0.5194, 0.6045, 0.8842], ["Zn", 0.3252, 0.4122, 0.927], ["Zn", 0.4574, 0.8362, 0.9391], ["O", 0.5145, 0.4331, 0.5131], ["O", 0.4644, 0.9709, 0.4344], ["O", 0.8733, 0.7105, 0.8959], ["Zn", 0.2853, 0.0312, 0.7945], ["Zn", 0.4952, 0.0845, 0.8393], ["Zn", 0.2602, 0.0875, 0.5428], ["O", 0.1716, 0.2364, 0.5668], ["O", 0.755, 0.2825, 0.4982], ["Zn", 0.5185, 0.4788, 0.6034], ["Zn", 0.6945, 0.4237, 0.5261], ["Zn", 0.1127, 0.4439, 0.8596], ["N", 0.3683, 0.1121, 0.8758], ["Zn", 0.9006, 0.1797, 0.7645], ["O", 0.1036, 0.074, 0.6484], ["O", 0.3801, 0.3581, 0.4071], ["N", 0.1879, 0.9202, 0.831], ["Zn", 0.2165, 0.9494, 0.6316], ["Zn", 0.1023, 0.2074, 0.8093], ["Zn", 0.821, 0.9081, 0.5652], ["Zn", 0.8242, 0.6474, 0.4627], ["N", 0.8899, 0.8962, 0.978], ["Zn", 0.3922, 0.5055, 0.7891], ["N", 0.6385, 0.1834, 0.8809], ["Zn", 0.055, 0.1373, 0.6], ["N", 0.3788, 0.3805, 0.9789], ["Zn", 0.5055, 0.0027, 0.6559], ["Hf", 0.3351, 0.6361, 0.8696], ["Hf", 0.0721, 0.8739, 0.5318], ["O", 0.6928, 0.0019, 0.4835], ["O", 0.6458, 0.896, 0.5632], ["Zn", 0.1575, 0.5081, 0.7312], ["O", 0.2325, 0.1648, 0.4321], ["O", 0.1566, 0.9613, 0.5771], ["O", 0.9503, 0.7769, 0.5721], ["O", 0.6947, 0.1997, 0.6516], ["Zn", 0.0403, 0.9976, 0.955], ["Zn", 0.3588, 0.2828, 0.7564], ["N", 0.6279, 0.1405, 0.4084], ["O", 0.3296, 0.6302, 0.6738], ["Zn", 0.9901, 0.1024, 0.8715], ["O", 0.8727, 0.2206, 0.9], ["N", 0.3975, 0.8686, 0.9896], ["Zn", 0.4907, 0.7852, 0.7849], ["O", 0.6378, 0.8658, 0.9184], ["O", 0.5424, 0.6893, 0.9687], ["Zn", 0.2998, 0.7215, 0.4856], ["O", 0.6231, 0.0573, 0.8041], ["Zn", 0.5557, 0.7964, 0.8729], ["O", 0.7165, 0.4058, 0.725], ["O", 0.9915, 0.5137, 0.5361], ["Zn", 0.414, 0.7417, 0.6383], ["O", 0.3591, 0.576, 0.4621], ["Zn", 0.5467, 0.7551, 0.5554], ["O", 0.052, 0.7383, 0.9593], ["O", 0.4979, 0.7547, 0.5002], ["Zn", 0.1041, 0.81, 0.716], ["Zn", 0.3506, 0.9094, 0.7141], ["N", 0.3264, 0.4511, 0.7385], ["O", 0.8605, 0.8734, 0.4021], ["O", 0.0017, 0.2563, 0.4961], ["N", 0.1731, 0.6897, 0.7518], ["O", 0.7484, 0.0853, 0.9612], ["O", 0.0605, 0.9586, 0.8984], ["N", 0.3713, 0.6618, 0.8143], ["O", 0.926, 0.2483, 0.581], ["Zn", 0.8619, 0.9392, 0.4763], ["O", 0.0087, 0.4663, 0.9074], ["O", 0.7247, 0.5958, 0.5086], ["Zn", 0.8529, 0.4481, 0.8153], ["O", 0.6839, 0.4323, 0.5809], ["Zn", 0.5933, 0.0393, 0.5319], ["N", 0.1554, 0.5058, 0.6099], ["O", 0.0938, 0.9709, 0.7383], ["O", 0.1106, 0.2429, 0.8694], ["Zn", 0.0907, 0.1374, 0.4687], ["O", 0.1438, 0.6857, 0.8779], ["N", 0.4024, 0.9342, 0.7646], ["O", 0.016, 0.4889, 0.6993], ["N", 0.165, 0.7095, 0.5207], ["O", 0.818, 0.2886, 0.4213], ["O", 0.1232, 0.6388, 0.4057], ["Zn", 0.5817, 0.5617, 0.9338], ["N", 0.2722, 0.2095, 0.7979], ["Zn", 0.0338, 0.9491, 0.7936], ["Hf", 0.7468, 0.2661, 0.9385], ["N", 0.8669, 0.333, 0.9834], ["N", 0.7585, 0.6707, 0.6934], ["O", 0.528, 0.689, 0.7374], ["N", 0.9552, 0.5268, 0.4477], ["O", 0.8513, 0.4124, 0.6452], ["Hf", 0.7639, 0.1198, 0.8351], ["Zn", 0.929, 0.6489, 0.6876], ["O", 0.5225, 0.2246, 0.737], ["Hf", 0.7639, 0.294, 0.6068], ["O", 0.5753, 0.5026, 0.4273], ["Hf", 0.0054, 0.8043, 0.8681], ["O", 0.7591, 0.5841, 0.7912], ["Zn", 0.454, 0.2862, 0.5314], ["Zn", 0.7055, 0.0232, 0.9078], ["Zn", 0.8964, 0.3644, 0.4649], ["O", 0.8276, 0.9792, 0.8678], ["Zn", 0.6194, 0.5769, 0.8324], ["O", 0.6923, 0.7421, 0.4351], ["Hf", 0.258, 0.9604, 0.8867], ["N", 0.5457, 0.4393, 0.6576], ["N", 0.0535, 0.7578, 0.6644], ["Zn", 0.243, 0.7816, 0.7986], ["N", 0.2927, 0.4419, 0.8745], ["O", 0.5559, 0.232, 0.9575], ["Zn", 0.6941, 0.5865, 0.7407], ["N", 0.3807, 0.8214, 0.8897], ["N", 0.9585, 0.7884, 0.8108], ["N", 0.3578, 0.8986, 0.6601], ["O", 0.839, 0.9699, 0.6193], ["Zn", 0.6271, 0.3416, 0.8538], ["O", 0.1806, 0.9987, 0.4967]]}, "definitions": "The barrier for holes is the channel's valence edge less the insulator's, and that for electrons is the insulator's conduction edge less the channel's. By our own rule, the glass's valence edge passes over one filled level for every 20 anions, which in oxides usually puts it 0.2 to 0.7 eV under the highest, and with nitrogen can put it further. Its conduction edge passes over up to as many empty levels that are spread over fewer than ten atoms.", "notes_on_the_results": {"why_null": "Most of this design's stacks have no gap, so charge can cross their interfaces and pin the line-up. The mean barriers are left null, as are those of each stack with no gap."}, "run_times": ["r²SCAN and HSE06 on the channel's crystal in our DFT code (8 atoms): 26 s on 16 vCPUs (Intel Xeon).", "melt, quench and vibrations of the glass with PET-MAD, 6 runs (137 atoms): 4,224 to 4,928 s each on 4 vCPUs (AMD EPYC).", "r²SCAN relaxation of the glass in our DFT code, 6 runs (137 atoms): 368 to 1,154 s each on 16 vCPUs (AMD EPYC, Intel Xeon).", "levels of the glass in our DFT code, once with HSE06 and twice with dielectric-dependent PBE0, 6 runs (137 atoms): 830 to 1,463 s each on 16 vCPUs (AMD EPYC, Intel Xeon).", "melt and quench of the insulator on the channel with PET-MAD, 10 runs (260 atoms): 600 to 1,435 s each on 16 vCPUs (AMD EPYC, Intel Xeon).", "r²SCAN relaxation of the stack in our DFT code, 10 runs (260 atoms): 284 to 438 s each on 16 vCPUs (AMD EPYC, Intel Xeon)."]}